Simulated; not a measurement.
{"fragment": "HCO", "formula": "CHO", "covered_by": "(Cp)*, 4 in the cell, or 2.3 a nm²", "abbreviations": {"Cp": "cyclopentadienyl, C5H5"}, "face": "Mo(110)", "about": "Part of a network of reactions for the thermal atomic layer deposition of Mo on itself. The slab was cut from the crystal at rev-vdW-DF2's lattice (a = 3.149 Å), and is 6.7 Å thick, with its lowest 50% of atoms held. In rev-vdW-DF2's tests of this slab with Cl, CO and an adatom, a finer k-mesh than the energies' moved an energy of adsorption by up to 0.03 eV (1.5%), a wider cell (where the site was the same) by 0.02 eV (0.8%), and more held layers by 0.02 eV (0.9%), where the percentages are of those energies' mean size. ", "method": "Plane-wave PAW DFT in our DFT code. rev-vdW-DF2 made the structures and vibrations, from starts that learned potentials proposed, and r²SCAN+rVV10, optB88-vdW and RPBE are single points on those structures. optB88-vdW is close kin to rev-vdW-DF2, so their agreement shows little. RPBE has no dispersion, so it binds large fragments too weakly, to the slab and to each other. A star marks what is adsorbed. Energies are electronic, with no zero-point energy unless they say so. PET-MAD ran with D3 dispersion. The slab is Mo100, with its lowest 50 atoms held, in a cell of 1.75 nm² by 22.5 Å, with a dipole correction. Its k-mesh is 2×2 shifted for structures and 3×3 for energies, which are extrapolated from a Gaussian smearing of 0.2 eV. Each energy had a search for lower electronic states. rev-vdW-DF2's also tested for a magnet, and the other methods have spin only where it found one. In a bond or a structure the slab's atoms are marked (s) and the layer's (l), and z is from the slab's highest atom under the layer alone. Atoms count as bonded within 1.22 times the sum of their covalent radii plus 0.1 Å, and hollows of different stacking aren't told apart. Wavenumbers are with the slab held still, so by the reduced mass the stretch of a bond to one of its atoms is too low, by up to about half where that atom is much the lighter. The layer is held still too, so the stretch of a heavy atom's bond to one of its light atoms can be several times too low. The layer's copies are spectators, and whatever the equation names is added to them. Every structure has that same count, which stay whole on the slab but are arranged anew, and its energy is taken against the layer alone, as its own search arranged it, which needn't be the lowest way. What is added can squeeze the spectators into the rest of a small cell, which can cost more than on a wide face at this coverage. Only a metal atom that is added, bare or in a complex, may bond to spectators, and not if one of its ligands is their like. Any other bond to one counts as another species, and so as another step. Whether such a layer would form, or last at a process's temperature, isn't tested here.", "the_layer_alone_in_rev-vdW-DF2": {"copies_by_their_bonds": {"C to 1 Mo; C to 2 Mo (×4)": 4}}, "known_errors": ["Against 9 binding energies of H, O and small molecules on Ru, Rh and Ir, derived from measurements, the mean absolute error was 0.33 eV (29% of the mean size) in rev-vdW-DF2, 0.49 (43%) in r²SCAN+rVV10, 0.33 (29%) in optB88-vdW and 0.29 (25%) in RPBE. In rev-vdW-DF2, all of them were too strong. RPBE's error is mostly that of NH₃ and two alkanes, which it binds too weakly or not at all. In rev-vdW-DF2, 7 differences between them of over 0.2 eV (0.61 on average) were 25% off, and 100% had the right sign. So rev-vdW-DF2 missed our pass mark (0.2 eV and 25%, with differences under 50% off and 85% right in sign). Trends between faces are barely tested. No measured case had a halogen, a precursor or a large ligand, or was on Mo or a compound.", "That check is of clean faces. Among spectators only two values were checked, water's binding among O on Ru and CO's barrier to burning among O on Rh (with 0.44 of a layer, against the measured 0.5), and the mean absolute error was 0.18 eV (20% of the mean size) in rev-vdW-DF2, 0.33 (37%) in r²SCAN+rVV10, 0.18 (21%) in optB88-vdW and 0.27 (30%) in RPBE. These are too few for a pass.", "A lower arrangement may exist. A fragment that is no step's reactant has seldom had such a start.", "Of 161 random states and tops on covered faces, a search twice as long from another seed found one lower by over 0.1 eV for 29 (18%), by 1.12 eV at most, and only a higher one for 25. It found one for 1 of the 2 that had none.", "In 14 random cases with no spin in the narrower cells, VASP's r²SCAN+rVV10 gave the saddles' heights over their two ends within 0.008 eV of this program's on average (1.0% of their mean size), and 0.04 eV at worst."], "search": "The learned potential PET-MAD relaxed 73 starts, and then 32 changes to the lowest. Some were set aside, as it bonded to a spectator (6 starts); it broke up (4 starts); a spectator broke up (1 start). Another learned potential relaxed the lowest again. DFT relaxed 4 of the proposed structures.", "reaction": "CH4(g) + H2O(g) → HCO* + 2.5 H2(g)", "its_energy_eV": {"covered": {"rev-vdW-DF2": 0.29, "r²SCAN+rVV10": 0.29, "optB88-vdW": 0.24, "RPBE": 1.27, "range": "1.03 eV, 197% of their mean size (0.05 eV without RPBE)", "signs": "agree"}, "clean": {"rev-vdW-DF2": 0.19, "r²SCAN+rVV10": 0.25, "optB88-vdW": 0.16, "RPBE": 0.96}}, "rise_from_the_clean_face_eV": {"rev-vdW-DF2": 0.1, "r²SCAN+rVV10": 0.05, "optB88-vdW": 0.09, "RPBE": 0.31, "range": "0.26 eV, 189% of their mean size (0.05 eV without RPBE)", "signs": "agree"}, "in_rev-vdW-DF2": {"bonded": "C to 3 Mo; O to 2 Mo", "bonded_on_the_clean_face": "C to 3 Mo; O to 2 Mo", "bonds_to_the_slab_Å": {"C1–Mo(s)": [2.11, 2.33, 2.47], "O3–Mo(s)": [2.08, 2.19]}, "own_bonds_Å": {"C1–H2": 1.11, "C1–O3": 1.42}, "bader_charge_e": -1.21, "bader_charges_e": {"C1": -0.18, "H2": 0.01, "O3": -1.04}, "work_function_eV": {"the_layer_alone": 3.47, "with_it": 3.58}, "wavenumbers_cm-1": "201 297 336 429 481 643 891 1163 2883", "to_the_nearest_spectators_Å": ["H2–H(l) 2.16", "H2–H(l) 2.39", "O3–C(l) 2.86"], "structure_Å": "C1 0.00 0.00 1.44; H2 -0.51 0.29 2.38; O3 1.41 0.08 1.63; Mo(s) -0.57 -1.29 -0.13; Mo(s) -1.42 1.34 -0.07; Mo(s) 1.24 1.32 -0.02; Mo(s) 2.23 -1.25 0.10; H(l) -1.65 2.12 2.53; H(l) -2.76 -0.45 2.68; C(l) 3.74 -1.54 1.99"}, "notes": ["Some of the clean face's values are from a cell of another width."], "run_times": ["a search for a fragment's layers with the learned potential PET-MAD (190 atoms): 2,971 s on 16 vCPUs (AMD EPYC).", "anneals by molecular dynamics, and relaxations with a learned potential, and not DFT (140 atoms): 164 s on one shared H100.", "relaxations with a learned potential, and not DFT, 2 runs (140 to 143 atoms): 1 to 2 s each on one shared H100.", "rev-vdW-DF2 relaxation of a slab in our DFT code, 9 runs (140 to 143 atoms): 162 to 509 s each on 16 vCPUs (AMD EPYC).", "rev-vdW-DF2 single point on a slab in our DFT code, with a search for lower electronic states, 4 runs (140 to 143 atoms): 57 to 939 s each on 16 vCPUs (AMD EPYC, Intel Xeon).", "a search for a fragment's poses with the learned potential PET-MAD (103 atoms): 127 s on 16 vCPUs (Intel Xeon).", "a search for a fragment's poses among spectators with the learned potential PET-MAD (143 atoms): 1,317 s on 16 vCPUs (Intel Xeon).", "r²SCAN+rVV10 single point on a slab in our DFT code, with a search for lower electronic states, 2 runs (140 to 143 atoms): 331 to 674 s each on 16 vCPUs (AMD EPYC, Intel Xeon).", "optB88-vdW single point on a slab in our DFT code, with a search for lower electronic states, 2 runs (140 to 143 atoms): 139 to 152 s each on 16 vCPUs (AMD EPYC, Intel Xeon).", "RPBE single point on a slab in our DFT code, with a search for lower electronic states, 2 runs (140 to 143 atoms): 93 to 100 s each on 16 vCPUs (AMD EPYC).", "rev-vdW-DF2 force constants of an adsorbate by finite differences in our DFT code (143 atoms): 903 s on 16 vCPUs (AMD EPYC)."]}